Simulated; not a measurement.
{"formula": "BaCuTeF", "space_group": "P4/nmm", "property": "relaxed structure and ground state", "method": {"name": "optB88-vdW", "program": "VASP 6.6.1", "in_general": "The crystal is relaxed with density functional theory in VASP, a plane-wave PAW code, using optB88-vdW, a nonlocal van der Waals functional, with spin. DFT starts from a learned potential's guess (PET-MAD or PET-OMat) where that lies near the starting structure, and from the starting structure too where the guess goes far. A few collinear magnetic orders are tried wherever a moment survives, and the relaxation keeps the starting symmetry unless such an order lowers it. All this is at 0 K, for perfectly ordered crystals, without zero-point energy, spin–orbit coupling or a Hubbard U. VASP gives the energies, forces and stresses, and our own optimiser moves the atoms and the cell, with the stress corrected for the finite cutoff.", "caveats": ["Spin–orbit coupling, which is left out, may narrow this gap. In our tests on 257 tellurides, pooled over methods from PBE and r²SCAN to hybrids and G₀W₀, it took 0.2 eV off the gap in the median, and up to 0.6."]}, "structure": {"origin_choice": 2, "cell": {"a": 4.447, "c": 9.325}, "sites": [["Ba", "2c", 0.25, 0.25, 0.3431], ["Cu", "2a", 0.75, 0.25, 0], ["Te", "2c", 0.25, 0.25, 0.8358], ["F", "2b", 0.75, 0.25, 0.5]], "relaxed_in": "optB88-vdW", "starting_structure": "a calculated one from the Materials Project", "before_relaxation": {"space_group": "P4/nmm", "origin_choice": 2, "cell": {"a": 4.449, "c": 9.527}, "sites": [["Ba", "2c", 0.25, 0.25, 0.3412], ["Cu", "2a", 0.75, 0.25, 0], ["Te", "2c", 0.25, 0.25, 0.8409], ["F", "2b", 0.75, 0.25, 0.5]]}}, "values": {"volume_Å3_per_atom": 23.05, "density_g_per_cm3": 6.26, "formation_energy_eV_per_atom": -2.061, "band_gap_eV": 1.0, "least_direct_gap_eV": 1.0, "magnetic_order": "none"}, "notes_on_the_results": {"notes": ["Relaxed BaCuTeF: space group P4/nmm, 8 atoms in the primitive cell, 23.05 Å³ per atom, 6.26 g/cm³", "Neighbours: Ba has 4 F at 2.66 Å and 4 Te at 3.56 Å [BaF₄Te₄ square antiprism]. Cu has 4 Te at 2.70 Å and 4 Cu at 3.14 Å [CuTe₄ tetrahedron]. Te has 4 Cu at 2.70 Å and 4 Ba at 3.56 Å. F has 4 Ba at 2.66 Å. The shortest Ba–Cu distance is 3.90 Å.", "Formation energy: −2.061 eV per atom, from bcc Ba (space group Im-3m), fcc Cu (space group Fm-3m), trigonal Te (space group P3_121) and F₂ molecules.", "Magnetism: no moments survive from a start with parallel spins.", "Band gap (optB88-vdW): 1.00 eV, direct, at Γ. Spin–orbit coupling, which is left out, may narrow this gap. In our tests on 257 tellurides, pooled over methods from PBE and r²SCAN to hybrids and G₀W₀, it took 0.2 eV off the gap in the median, and up to 0.6."]}, "run_times": {"this_calculation": ["VASP, optB88-vdW single point, 2 runs (8 atoms): 36 s (32 k-points, spin-polarised, light settings) and 40 s (100 k-points) on 16 vCPUs.", "The learned potential PET-OMat, finite-difference Hessian to precondition DFT's relaxation (8 atoms): 8 s on 4 vCPUs (AMD EPYC).", "VASP, optB88-vdW relaxation (8 atoms, 32 k-points, 3 steps): 58 s on 16 vCPUs (Intel Xeon).", "VASP, optB88-vdW single point with band energies (8 atoms, 75 k-points, bands at 61 k-points): 67 s on 16 vCPUs (AMD EPYC).", "Together these used 54 vCPU-minutes."]}}